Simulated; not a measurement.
{"formula": "Cs3Nb2AsSe11", "space_group": "Cc", "property": "relaxed structure and ground state", "method": {"name": "HSEsol", "program": "dft", "in_general": "The crystal is relaxed with density functional theory in a plane-wave PAW code, using HSEsol, a hybrid of PBEsol with a quarter of exact exchange at short range, with spin. DFT starts from a learned potential's guess (PET-MAD or PET-OMat) where that lies near the starting structure, and from the starting structure too where the guess goes far. A few collinear magnetic orders are tried wherever a moment survives, and the relaxation keeps the starting symmetry unless such an order lowers it. All this is at 0 K, for perfectly ordered crystals, without zero-point energy, spin–orbit coupling, a Hubbard U or long-range dispersion forces. Here r²SCAN relaxes each crystal first and searches its magnetic orders. HSEsol then relaxes it again on a coarser k-mesh, and its energy is corrected to the usual mesh by the change that r²SCAN shows between the two. In HSE06, where we tested it, that leaves an error of about 2 meV per atom in an insulator, and up to 20 in a metal. Where both functionals give a crystal no moments and a gap of over 0.15 eV, and r²SCAN shows that the coarser mesh displaces its structure, that is corrected in the same way.", "caveats": ["HSEsol keeps HSE06's screening length, which HSE06's authors chose partly by its agreement with 13 solids' measured band gaps, and this crystal may have been among them."]}, "structure": {"cell": {"a": 15.15, "b": 13.926, "c": 10.15, "beta": 97.44}, "sites": [["Cs", "4a", 0, 0.0696, 0], ["Cs", "4a", 0.1059, 0.4205, 0.7611], ["Cs", "4a", 0.2526, 0.0728, 0.6661], ["Nb", "4a", 0.1967, 0.2332, 0.2743], ["Nb", "4a", 0.3795, 0.3017, 0.0884], ["As", "4a", 0.4631, 0.1693, 0.8272], ["Se", "4a", 0.0269, 0.1632, 0.6688], ["Se", "4a", 0.0885, 0.3081, 0.0878], ["Se", "4a", 0.112, 0.3369, 0.4315], ["Se", "4a", 0.1321, 0.0892, 0.3295], ["Se", "4a", 0.2053, 0.2143, 0.0213], ["Se", "4a", 0.293, 0.4575, 0.028], ["Se", "4a", 0.2982, 0.4041, 0.2463], ["Se", "4a", 0.3193, 0.2613, 0.4722], ["Se", "4a", 0.3638, 0.1775, 0.2912], ["Se", "4a", 0.3911, 0.1184, 0.0151], ["Se", "4a", 0.398, 0.3228, 0.8374]], "relaxed_in": "HSEsol", "starting_structure": "a measured one from the Crystallography Open Database", "before_relaxation": {"space_group": "Cc", "cell": {"a": 15.254, "b": 13.748, "c": 10.187, "beta": 98.37}, "sites": [["Cs", "4a", 0, 0.0683, 0], ["Cs", "4a", 0.1088, 0.4239, 0.7581], ["Cs", "4a", 0.2521, 0.0761, 0.6726], ["Nb", "4a", 0.1986, 0.2302, 0.2736], ["Nb", "4a", 0.3805, 0.2973, 0.0875], ["As", "4a", 0.4662, 0.1649, 0.8272], ["Se", "4a", 0.0277, 0.1669, 0.6697], ["Se", "4a", 0.0895, 0.3078, 0.084], ["Se", "4a", 0.1156, 0.336, 0.4323], ["Se", "4a", 0.1316, 0.0873, 0.3293], ["Se", "4a", 0.2045, 0.2109, 0.0186], ["Se", "4a", 0.2949, 0.4583, 0.0279], ["Se", "4a", 0.3017, 0.4036, 0.2461], ["Se", "4a", 0.3247, 0.2558, 0.4738], ["Se", "4a", 0.3655, 0.17, 0.2918], ["Se", "4a", 0.3957, 0.1104, 0.0126], ["Se", "4a", 0.3973, 0.3198, 0.8341]]}}, "values": {"volume_Å3_per_atom": 31.23, "density_g_per_cm3": 4.78, "formation_energy_eV_per_atom": -0.873, "band_gap_eV": 1.94, "least_direct_gap_eV": 2.05, "magnetic_order": "none"}, "measured": ["Measured at an unlisted temperature: a = 15.254 Å, b = 13.748 Å, c = 10.187 Å and β = 98.37° (Do and Kanatzidis, Journal of Alloys and Compounds 381, 41, 2004; COD 1536475). The relaxed volume is 0.5% larger. In the measured cell, the relaxed fractional coordinates put every atom within 0.13 Å of its measured place."], "notes_on_the_results": {"notes": ["Relaxed Cs₃Nb₂AsSe₁₁: space group Cc, 34 atoms in the primitive cell, 31.23 Å³ per atom, 4.78 g/cm³", "Neighbours: Cs1 has 11 Se at 3.55 to 4.21 Å [1 more Se at 4.47 Å]. Cs2 has 11 Se at 3.56 to 4.27 Å and 1 As at 4.18 Å [1 more Se at 4.60 Å]. Cs3 has 10 Se at 3.46 to 4.36 Å and 1 As at 3.65 Å [1 more Se at 4.59 Å]. Nb1 has 7 Se at 2.33 to 2.87 Å [distorted NbSe₇ pentagonal bipyramid]. Nb2 has 7 Se at 2.33 to 2.91 Å [distorted NbSe₇ pentagonal bipyramid]. As has 3 Se (1 at 2.36, 1 at 2.37 and 1 at 2.42 Å) and 2 Cs at 3.65 and 4.18 Å. Se1 and Se4 have 1 Nb at 2.33 Å and 4 Cs at 3.46 to 3.86 Å. Se2 and Se6 have 1 Se at 2.33 to 2.37 Å, 1 Nb at 2.56 to 2.57 Å (Se–Se–Nb 63 to 64°) and 3 Cs (2 at 3.55 to 3.71 and 1 at 4.16 to 4.27 Å). Se3 has 1 As at 2.37 Å, 1 Nb at 2.61 Å (As–Se–Nb 103°) and 2 Cs at 3.56 and 3.79 Å. Se5 has 1 Se at 2.37 Å, 2 Nb at 2.60 and 2.91 Å and 4 Cs at 3.69 to 4.29 Å. Se7 and Se9 have 1 Se at 2.33 to 2.35 Å, 2 Nb at 2.58 to 2.87 Å and 2 Cs at 3.75 to 4.01 Å. Se8 has 1 Se at 2.35 Å, 1 Nb at 2.58 Å (Se–Se–Nb 64°) and 2 Cs at 3.51 and 3.59 Å. Se10 has 1 As at 2.42 Å, 1 Nb at 2.67 Å (As–Se–Nb 90°) and 3 Cs (1 at 3.83, 1 at 3.88 and 1 at 3.93 Å). Se11 has 1 As at 2.36 Å, 1 Nb at 2.61 Å (As–Se–Nb 92°) and 2 Cs at 4.03 and 4.21 Å. The shortest Nb–Nb distance is 3.67 Å.", "Formation energy: −0.873 eV per atom, from bcc Cs (space group Im-3m), bcc Nb (space group Im-3m), black As (space group Cmce; HSEsol puts this form 19 meV per atom lower than grey As) and trigonal Se (space group P3_121).", "Magnetism: no moments.", "r²SCAN had relaxed the crystal to 33.01 Å³ per atom.", "Band gap (HSEsol): 1.94 eV, indirect, from Γ to a point near k = (0.95, 0, −0.52). The least direct gap is 2.05 eV, at a point near k = (0.89, 0, −0.48). On this structure r²SCAN's gap is 1.47 eV, and its least direct gap is 1.58 eV. Here k is in the reciprocal axes of the conventional cell."]}, "run_times": {"this_calculation": ["The learned potential PET-MAD, first guess at the structure, which DFT may not use (34 atoms): 17 s on 4 vCPUs (AMD EPYC).", "r²SCAN single point, 3 runs (34 atoms): from 37 s (12 k-points, spin-polarised) to 48 s (48 k-points) on 16 vCPUs, summing to 2.1 min.", "r²SCAN single point (34 atoms, 9 k-points): 28 s on 4 vCPUs (AMD EPYC).", "r²SCAN relaxation (34 atoms, 12 k-points, 9 steps): 84 s on 16 vCPUs (AMD EPYC).", "HSEsol relaxation (34 atoms, 9 k-points, 9 steps): 45 min on 32 vCPUs (AMD EPYC).", "r²SCAN single point with band energies, 4 runs (34 atoms, 12 k-points): from 27 s (bands at 7 k-points) to 68 s (bands at 45 k-points) on 16 vCPUs (AMD EPYC), summing to 3.5 min.", "HSEsol single point with band energies (34 atoms, 9 k-points, bands at 2 k-points): 8.0 min on 32 vCPUs (Intel Xeon).", "Together these used 30 vCPU-hours."]}}